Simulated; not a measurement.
{"formula": "SrIn2CrBr6", "space_group": "P-1", "property": "magnetic ground state among collinear orders", "method": {"name": "r²SCAN+U+rVV10 (U = 1 eV on Cr)", "program": "dft", "known_error": "On oxides and halides with a U in our tests, it told rightly whether a magnet has a net moment or is an antiferromagnet in 158 of 184, missed measured ordered moments by 0.3 μB on average, and gave an order to 10 of 11 that really have none. Its competing phases and elements may have used any of our builds. Put on one zero, their energies agreed within 0.13 meV per atom in nine of ten, but about one magnetic run in fifty ended in another state."}, "notes": ["The moments are spins alone, and a site's is that within a sphere whose radius is about 0.4 of its atom's shortest bond.", "In our tests on five chlorides and bromides, the gap in r²SCAN with a U was up to 1.5 eV too narrow."], "caution": "Some of these results are doubtful; see the notes after them.", "values": {"magnetic_order": "ferromagnetic", "kind_of_order_is_decided_in_this_method": false, "net_moment_μB_per_formula_unit": 4.0, "magnetisation_T": 0.14, "site_moments_μB": {"Cr": 3.56}, "list_of_orders": [{"order": "spins opposed in none of the Cr–Cr pairs at 7.42 Å, all at 7.62 Å and all at 7.64 Å", "energy_meV_per_magnetic_atom": -0.2}, {"order": "spins opposed in none of the Cr–Cr pairs at 7.42 Å, none at 7.62 Å and all at 7.64 Å", "energy_meV_per_magnetic_atom": -0.1}, {"order": "parallel spins", "energy_meV_per_magnetic_atom": 0}, {"order": "spins opposed in all of the Cr–Cr pairs at 7.42 Å, all at 7.62 Å and all at 7.64 Å", "energy_meV_per_magnetic_atom": 0.3}]}, "structure": {"cell": {"a": 7.419, "b": 7.616, "c": 7.724, "alpha": 59.75, "beta": 64.49, "gamma": 89.34}, "sites": [["Sr", "1a", 0, 0, 0], ["In", "2i", 0.2853, 0.7528, 0.5257], ["Cr", "1e", 0.5, 0.5, 0], ["Br", "2i", 0.1767, 0.6321, 0.0451], ["Br", "2i", 0.2816, 0.1825, 0.4958], ["Br", "2i", 0.3638, 0.2354, 0.9447]], "relaxed_in": "r²SCAN+U+rVV10 (U = 1 eV on Cr)", "starting_structure": "a calculated one from the Alexandria database"}, "ground_state": {"method": "r²SCAN+U+rVV10", "program": "dft", "energy_above_hull_meV_per_atom": 69}, "notes_on_the_results": {"notes": ["By their coarse meshes of k-points, the list's energies can be several meV off.", "The magnetic order is undecided, since the lowest states are too close to rank with confidence. One of them has opposed spins and no net moment, and the values are for another. The spins lie 7.4 Å or more apart and hardly couple, so they would be paramagnetic at all but the lowest temperatures.", "No state is clearly lower than this one, of those found from eight collinear starts. The list's distances and energies, per Cr, are from rougher runs with fewer k-points, on the structure relaxed from parallel spins. With the full k-points, and relaxed only where that promised a gain, the best other state lies 0.2 meV per Cr lower. That is so slight that parallel spins are shown by convention. The gap depends on the order: in r²SCAN+U+rVV10 and on the same k-points, another state, with opposed spins and no net moment, has a gap that is 0.16 eV wider. The list leaves out further states, from +0.3 up.", "The electrons with a U may settle in several states, and this is the lowest that a search found in this cell."]}}